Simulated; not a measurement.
{"formula": "La3AuC", "space_group": "C2/m", "property": "Bader charges", "method": {"name": "r²SCAN, with Bader's analysis of the density", "program": "our DFT code", "known_error": "In our tests on over 100 crystals, our DFT code's and VASP's mean charges of an element differed by 0.01 e in the median, and by about 0.3 e at most, in perchlorates, where our DFT code's match a calculation with all the electrons."}, "notes": ["Sites are numbered by element in the order of the structure's list, and are given only where an element's atoms differ by 0.05 e or more.", "A Bader charge is not an oxidation state: in a salt it's usually smaller, and in an alloy it also counts how the atoms share the space.", "Our own script averages the atoms' charges, and gives any maximum of the density on a bond between two like atoms of a non-metal or metalloid to those atoms.", "Electrons between the atoms, as in an electride, count as an atom's unless the density has a maximum there.", "The values leave out spin–orbit coupling."], "caution": "The crystal's structure or ground state is in some doubt; see the notes after the results.", "values": {"mean_charges_e": {"La": 1.19, "Au": -1.56, "C": -1.99}, "charges_of_unlike_sites_e": {"La1": 1.11, "La2": 1.36, "La3": 1.11}, "mean_basin_volumes_Å3": {"La": 27.8, "Au": 34.6, "C": 18.6}, "electrons_outside_the_atoms_per_formula_unit": 0.03}, "structure": {"cell": {"a": 14.744, "b": 3.907, "c": 9.541, "beta": 93.89}, "sites": [["La", "4i", 0.0438, 0, 0.2071], ["La", "4i", 0.2443, 0, 0.8124], ["La", "4i", 0.3541, 0, 0.4835], ["Au", "4i", 0.4006, 0, 0.0571], ["C", "4i", 0.197, 0, 0.3462]], "relaxed_in": "r²SCAN", "starting_structure": "a calculated one from the Alexandria database"}, "ground_state": {"method": "r²SCAN", "program": "our DFT code", "energy_above_hull_meV_per_atom": 40, "magnetic_order": "antiferromagnetic"}, "notes_on_the_results": {"notes": ["The density has maxima away from the nuclei, whose 0.03 electrons per formula unit belong to no atom.", "The remaining notes are on the crystal's structure and ground state.", "Only some starts reach its moments, and DFT often gives such a metal moments that the real one lacks, so this one's may not be real."]}, "run_times": {"this_property": ["Our DFT code, r²SCAN single point with Bader charges (20 atoms, 216 k-points, spin-polarised): 4.3 min on 16 vCPUs (Intel Xeon)."]}}